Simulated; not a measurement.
{"formula": "Te2Se", "space_group": "R3m", "property": "refractive index and optical absorption", "method": {"name": "r²SCAN+rVV10 by independent particles, moved to HSE06's gap, without excitons, local fields, phonons or spin–orbit coupling", "program": "dft", "known_error": "In our test on PbTe, whose gap spin–orbit coupling nearly closes, this method falsely made it a solar cell of 28% efficiency."}, "notes": ["Local fields would lower the index and the absorption most for light polarised perpendicular to its layers. In our tests on four layered semiconductors, that index less the one within the layers was 0.2 to 0.6 too high, so a large birefringence may be half the real one, and a small one many times too small or of the wrong sign.", "Coordinates of k are in the reciprocal axes of the conventional cell.", "The remaining notes are on the crystal's structure and ground state.", "Without spin–orbit coupling, a narrow gap in r²SCAN+rVV10 of a compound of Sb, Te, Hg or Tl can be too wide as well as too narrow.", "With spin–orbit coupling a gap in r²SCAN+rVV10 is usually too narrow, so it needn't be nearer the real one than the gap without."], "caution": "Some of these results are doubtful; see the notes after them.", "values": {"refractive_index_at_long_wavelengths": 5.03, "electronic_permittivity": 25.3, "refractive_index_at_589_nm": 6.13, "refractive_index_at_589_nm_by_polarisation": {"across c": 5.82, "along c": 7.06}, "birefringence_at_long_wavelengths": 0.477, "birefringence_at_589_nm": 1.242, "abbe_number": null, "onset_of_direct_absorption_at_1_per_μm_eV": 1.04, "onset_above_band_gap_eV": 0.28, "onset_of_direct_absorption_at_10_per_μm_eV": 1.18, "direct_absorption_at_589_nm_per_μm": 64, "efficiency_of_an_ideal_solar_cell_0.5_μm_thick_by_direct_absorption_percent": 20.6}, "structure": {"cell": {"a": 4.064, "c": 19.471}, "sites": [["Te", "3a", 0, 0, 0], ["Te", "3a", 0, 0, 0.237], ["Se", "3a", 0, 0, 0.4878]], "relaxed_in": "r²SCAN+rVV10", "starting_structure": "a calculated one from the Open Quantum Materials Database"}, "ground_state": {"method": "r²SCAN+rVV10", "program": "dft", "energy_above_hull_meV_per_atom": 61, "magnetic_order": "none"}, "notes_on_the_results": {"notes": ["Spin–orbit coupling takes much of HSE06's least direct gap, so this spectrum, which lacks it, may be far from the real one.", "Every transition is moved up by 0.15 eV, which makes the least direct gap 0.97 eV, as in HSE06. The band gap in HSE06 is 0.76 eV, and without phonons nothing is absorbed between the two.", "The transition across r²SCAN+rVV10's least direct gap, at the zone-boundary point k = (0, 0, 1.5), is allowed: its Kane energy 2|p|²/m is 1.20 eV, as a mean over polarisations (0.00 across c and 3.6 along c).", "The polarisations' onsets lie close together: their spread, from where one reaches 1 per μm to where all do, is 0.03 eV.", "Up to 8 eV, the mean ε₂, smoothed, has peaks of 47 at 2.3 eV, 43 at 2.8 eV and 4.1 at 6.1 eV.", "Light of 589 nm lies above the direct gap, so the index there is the real part of a complex one, which we haven't tested and which can change fast with the wavelength. The mean index doesn't rise from 656 nm to 486, where it is 6.24 and 4.41, so it has no Abbe number.", "Sunlight (AM1.5G) offers 56.8 mA/cm² above the band gap of 0.76 eV, of which a film 500 nm thick on a mirror, with no reflection at its front, absorbs 46.8 by direct transitions. With only the radiative loss of a perfect absorber with that gap, a film's efficiency would be 20.6%.", "Spin–orbit coupling, which is left out, narrows the least direct gap by 0.41 eV, and may move the onsets by as much. A solar cell's efficiency could be far from this one.", "The onsets share the error of HSE06's gap. In our tests on 27 semiconductors to which it gave under 1 eV, HSE06 missed the measured gap by 0.2 eV on average.", "The remaining notes are on the crystal's structure and ground state.", "The crystal lies 61 meV per atom above another structure of this formula, one from our own calculations in space group C2, whose strongest bonds, judged by their lengths, form chains."]}, "run_times": {"this_property": ["HSE06 single point with band energies (3 atoms, 196 k-points, bands at 5 k-points): 18 s on 16 vCPUs (AMD EPYC).", "r²SCAN+rVV10 single point with independent-particle optics, 2 runs (3 atoms, 392 k-points): 8 s (1 k-point for the optics, 6 empty bands) and 63 s (17 empty bands) on 4 vCPUs (AMD EPYC).", "Together these used 9.5 vCPU-minutes."]}}